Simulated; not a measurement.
{"formula": "LaNb2N4", "space_group": "Cmcm", "property": "band gap", "method": {"name": "HSE06, without phonons or spin–orbit coupling", "program": "dft", "known_error": "In our tests HSE06 closed several narrow gaps, of up to 0.3 eV, and an optical one of 0.75 eV. A zero can also be false where the real crystal has a lower symmetry."}, "notes": ["The calculation keeps the crystal's symmetry, so it could miss a gap that needs orbitals or charges to order, or atoms to pair."], "values": {"band_gap_eV": 0.0}, "structure": {"cell": {"a": 3.204, "b": 10.344, "c": 10.552}, "sites": [["La", "4c", 0, 0.1148, 0.25], ["Nb", "8f", 0, 0.3702, 0.064], ["N", "4a", 0, 0, 0], ["N", "4c", 0, 0.4262, 0.25], ["N", "8f", 0, 0.2653, 0.6059]], "relaxed_in": "r²SCAN", "starting_structure": "a calculated one from the Open Quantum Materials Database"}, "ground_state": {"method": "r²SCAN", "program": "dft", "energy_above_hull_meV_per_atom": 0, "band_gap_eV": 0.0, "magnetic_order": "none"}, "run_times": {"this_property": ["HSE06 single point with band energies (14 atoms, 96 k-points, bands at 9 k-points): 28 s on 16 vCPUs (AMD EPYC).", "HSE06 single point (14 atoms, 96 k-points): 26 s on 16 vCPUs (AMD EPYC).", "Together these used 14 vCPU-minutes."]}}